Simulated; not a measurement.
{"formula": "NdCoB5O10", "space_group": "P2_1/c", "property": "effective masses", "method": {"name": "r²SCAN+U without spin–orbit coupling or phonons, as the bare bands' conductivity masses, averaged over each edge's carriers at 300 K", "program": "Our DFT code and BoltzTraP2 26.3.1"}, "notes": ["A carrier's mass is the harmonic mean over directions.", "The distance to the next band is the least at one k-point, among the states within 0.1 eV of the edge.", "A density-of-states mass is that of one band with both spins which would hold as many carriers.", "Real 4f levels, which are left out, can lie within the gap, and then take the place of a band edge.", "The moments are held in their order, which a real crystal may have lost at 300 K. Another order, even of nearly the same energy, can halve or double a heavy mass.", "Values are capped at 50 mₑ. A heavier mass is only rough, and the interpolation's noise can make it far too light.", "These masses can depend strongly on the U, and with the same U two codes differed by a quarter in one of our tests. Real carriers in such a crystal may hop as small polarons, which are left out.", "Coordinates of k are in the reciprocal axes of the conventional cell.", "The remaining notes are on the crystal's structure and ground state.", "Nd is calculated as trivalent, with its 4f electrons held in the core, so their moment and levels are left out. Its PAW file is pslibrary's, regenerated with an added f projector that was set by agreement with VASP.", "In our tests on oxides, the gap in r²SCAN with a U missed measured ones by 0.5 eV on average, and was about as often too wide as too narrow.", "r²SCAN+U can choose the wrong magnetic order, or give one to a crystal that really has none."], "caution": "Some of these results are doubtful; see the notes after them.", "structure": {"cell": {"a": 8.695, "b": 7.618, "c": 12.52, "beta": 131.05}, "sites": [["Nd", "4e", 0.0532, 0.1865, 0.235], ["Co", "4e", 0.4741, 0.59, 0.8742], ["B", "4e", 0.0929, 0.6724, 0.6089], ["B", "4e", 0.1562, 0.5944, 0.0039], ["B", "4e", 0.2702, 0.0339, 0.052], ["B", "4e", 0.353, 0.5807, 0.2649], ["B", "4e", 0.4853, 0.185, 0.9144], ["O", "4e", 0.0293, 0.7221, 0.989], ["O", "4e", 0.0867, 0.1076, 0.9141], ["O", "4e", 0.118, 0.5418, 0.8862], ["O", "4e", 0.2125, 0.719, 0.2395], ["O", "4e", 0.2269, 0.5219, 0.6435], ["O", "4e", 0.3189, 0.5346, 0.1357], ["O", "4e", 0.3224, 0.0822, 0.8113], ["O", "4e", 0.3199, 0.6264, 0.5093], ["O", "4e", 0.4332, 0.1535, 0.4306], ["O", "4e", 0.4426, 0.1519, 0.1291]], "relaxed_in": "r²SCAN+U (U = 2.3 eV on Co)", "starting_structure": "a measured one from the Crystallography Open Database"}, "values": {"electron_mass_mₑ": "over 50", "electron_masses_by_direction_mₑ": {"at 21° from the normal to the bc plane": "over 50", "along b": "over 50", "at 2° from [10−1]": "over 50"}, "electron_density_of_states_mass_mₑ": 25, "effective_density_of_conduction_states_at_300_K_per_cm3": 3.2e+21, "conduction_bottom_at": "near k = (0.37, 0.2, −0.58)", "distance_to_the_next_conduction_band_of_its_spin_eV": 0.0, "distance_to_the_conduction_bottom_of_the_other_spin_eV": 1.92, "hole_mass_mₑ": 30, "hole_masses_by_direction_mₑ": {"along b": 22, "at 8° from c": 28, "at 8° from the normal to the bc plane": "over 50"}, "hole_density_of_states_mass_mₑ": 11, "effective_density_of_valence_states_at_300_K_per_cm3": 8.7e+20, "valence_top_at": "Γ", "distance_to_the_next_valence_band_of_its_spin_eV": 0.0, "distance_to_the_valence_top_of_the_other_spin_eV": 0.21}, "ground_state": {"method": "r²SCAN+U", "program": "our DFT code", "energy_above_hull_meV_per_atom": 0, "magnetic_order_without_4f_moments": "ferromagnetic", "kind_of_order_is_decided_in_this_method": false}, "notes_on_the_results": {"notes": ["The conduction band comes within 0.02 eV of its bottom at Γ too.", "Electrons, whose edge lies at a point near k = (0.37, 0.2, −0.58): 310 mₑ at 21° from the normal to the bc plane, 380 along b and 480 at 2° from [10−1], with a harmonic mean of 380. Their band comes within 0.02 eV of that edge at Γ, where the gap counts as direct. Their density-of-states mass, that of one band with both spins which would hold as many carriers as all their valleys do, is 25.5 mₑ. At the edge's own wavevector, the next band of its spin lies 0.01 eV higher. Among the states within 0.1 eV of the edge, that vertical distance falls to zero. The other spin's edge lies about 1.92 eV higher.", "Holes, whose edge lies at Γ: 21.8 mₑ along b, 27.6 at 8° from c and 61 at 8° from the normal to the bc plane, with a harmonic mean of 30.4. Their density-of-states mass, that of one band with both spins which would hold as many carriers as all their valleys do, is 10.6 mₑ. At the edge's own wavevector, the next band of its spin lies 0.07 eV lower. Among the states within 0.1 eV of the edge, that vertical distance falls to zero. The other spin's edge lies about 0.21 eV lower.", "The remaining notes are on the crystal's structure and ground state.", "The magnetic order is undecided, since the lowest states are too close to rank with confidence."], "on_the_method": {"known_error": "We have no test on magnets or on bands as narrow as its electrons' and holes', whose masses depend strongly on the functional and the U, and whose real carriers often hop as small polarons."}}, "run_times": {"this_property": ["Our DFT code, r²SCAN+U single point with band energies, 7 runs (68 atoms, 75 k-points, spin-polarised): from 47 s (bands at 1 k-point) to 10 min (bands at 160 k-points) on 16 vCPUs, summing to 27 min.", "BoltzTraP2, band interpolation and Boltzmann transport (68 atoms, 20 bands, 122 irreducible k-points): 7 s on 4 vCPUs (AMD EPYC).", "Together these used 7.2 vCPU-hours."]}}